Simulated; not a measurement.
{"formula": "Rb4SrU3S12", "space_group": "Im-3m", "property": "orbital make-up of the electronic states", "method": {"name": "r²SCAN+rVV10, with Löwdin's projections of the states", "program": "our DFT code", "known_error": "In our tests on 61 crystals, our DFT code and VASP agreed within 0.05 eV on a centre and 1 point on a share nine times in ten, but another choice of orbitals often changes a share by 10 to 60% of itself, and typically moves a centre by 0.1 eV, or by 0.3 for an early metal's d and 0.7 for a metal's p."}, "notes": ["Our DFT code projects the states on free atoms' orbitals, made orthogonal by Löwdin's method, and our own script averages over energy, so counts and shares are approximate.", "A shell's centre is the mean energy of the middle 80% of its filled states, over all its element's atoms, and its marks are the means around their 10% and 90% points. Its count includes its share of the bonds, so a formally empty shell has one too.", "Energies are from the valence-band top, and states are counted down to −12 eV, or −17 for Rb 4p, U 6d and S 3p. A shell may have gaps between its marks, so its centre is a mean and needn't be a level. Weight in a distant band can pull a mark far out, and the centre too.", "In reality the 5f states of U are much changed by spin–orbit coupling and by correlation, which are left out, so their figures are only a rough guide.", "The shares of the highest filled and the lowest empty state are means over any states that are degenerate with them. Those within 0.3 eV can differ, since a flatter band nearby can outweigh that state.", "The rest of the states lies in shells that aren't named, such as most elements' outer s, or in no orbital, as between the atoms. Most metals' empty p shells aren't projected on, so their neighbours' counts and shares take in part of that weight.", "The empty d shell of Sr is projected on for the shares, and not for the counts.", "The d shells of Sr and U are wide enough to take in part of the neighbours' states, so their weight in the filled states can be too high.", "These states are calculated without spin–orbit coupling, which would split Rb 4p.", "The remaining notes are on the crystal's structure and ground state.", "The ground state's two gaps alone don't show whether spin–orbit coupling has inverted the bands.", "With spin–orbit coupling a gap in r²SCAN+rVV10 is usually too narrow, unless the bands are inverted, so it needn't be nearer the real one than the gap without."], "caution": "The crystal's structure or ground state is in some doubt; see the notes after the results.", "structure": {"cell": {"a": 10.465}, "sites": [["Rb", "8c", 0.25, 0.25, 0.25], ["Sr", "2a", 0, 0, 0], ["U", "6b", 0, 0.5, 0.5], ["S", "12d", 0.25, 0, 0.5], ["S", "12e", 0.269, 0, 0]], "relaxed_in": "r²SCAN+rVV10", "starting_structure": "a calculated one from the Alexandria database"}, "values": {"filled_shells": {"Rb 4p": {"electrons_per_atom": 6.0, "centre_eV": -10.25, "lower_mark_eV": -10.4, "upper_mark_eV": -10.2}, "U 6d": {"electrons_per_atom": 3.0, "centre_eV": null, "lower_mark_eV": null, "upper_mark_eV": -2.0}, "U 5f": {"electrons_per_atom": 2.8, "centre_eV": -1.61, "lower_mark_eV": -2.4, "upper_mark_eV": -0.9}, "S 3p": {"electrons_per_atom": 4.5, "centre_eV": -2.03, "lower_mark_eV": -3.3, "upper_mark_eV": -0.7}}, "shares_within_0.3_eV_of_the_valence_band_top_percent": {"S 3p": 93, "U 5f": 5, "the rest": 1}, "shares_within_0.3_eV_of_the_conduction_band_bottom_percent": {"U 5f": 95, "S 3p": 3, "U 6d": 1, "the rest": 1}, "shares_of_the_highest_filled_state_percent": {"S 3p": 100}, "shares_of_the_lowest_empty_state_percent": {"U 5f": 98, "the rest": 1}}, "ground_state": {"method": "r²SCAN+rVV10", "program": "our DFT code", "energy_above_hull_meV_per_atom": 76, "magnetic_order": "none"}, "notes_on_the_results": {"notes": ["Part of U 6d lies far down, among the s bands, which pull its lower mark down to −12.0 eV, and can pull its centre too, which comes out at −4.66 eV, so neither is given as a value.", "The highest energy at which Rb 4p holds most of the states is −10.15 eV, and the next band begins 6.10 eV above that.", "The remaining notes are on the crystal's structure and ground state.", "At its size, the gap in r²SCAN+rVV10 is typically 20 to 40% too narrow, by our tests, and can be under half the real one."]}, "run_times": {"this_property": ["Our DFT code, r²SCAN+rVV10 single point with density of states, 2 runs (20 atoms, 4×4×4 k-mesh, 8×8×8 k-mesh for the density of states): 20 to 30 s each on 16 vCPUs.", "Of these, the runs added for the analysis of the shells (methods run: r²SCAN+rVV10) used 8.0 vCPU-minutes.", "Of these, the runs added for the analysis of the band edges (methods run: r²SCAN+rVV10) used 5.3 vCPU-minutes.", "A calculation may also rest on runs that weren't added for it."]}}